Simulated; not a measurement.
{"formula": "In3AsTe3", "space_group": "Cm", "property": "Seebeck coefficient against doping and temperature", "of": {"carriers": "holes"}, "method": {"name": "Boltzmann equation at a constant relaxation time, on r²SCAN's bands with spin–orbit coupling and without rVV10", "program": "The DFT code and BoltzTraP2 26.3.1", "known_error": "In our tests on six undoped semimetals at 300 K, it had the wrong sign in four, and missed the measured coefficients by 9 to 177 μV/K. In later tests with the DFT code on ScAs and WSi₂, whose bands overlap by over 1 eV, it had the right signs, and missed their small coefficients by up to 7 μV/K. In our tests on 18 doped crystals with gaps under 1 eV in r²SCAN, it missed 76 measured coefficients by 24 μV/K in the median, and nine in ten by under 100."}, "notes": ["BoltzTraP2 interpolated the bands from 265 k-points that symmetry leaves distinct, and misses further points near the edges by about 2 meV.", "The undoped values hang on the gap, and the coefficient above all on the assumption that electrons and holes have the same relaxation time.", "Each mass is that of one parabolic band with as many holes and the same conductivity or Seebeck coefficient. Those are of the holes alone, and count the undoped crystal's own among them.", "While one sign of carrier conducts, the coefficient depends on how the relaxation time changes with energy, and not on its length. The second set of values has scattering in proportion to the density of states, which in doped crystals missed measurements by more, nearly always falling short, and sometimes had the wrong sign.", "The highest power factor is sought among the dopings of 10¹⁷ to 10²¹ per cm³ that give the coefficient the carriers' own sign, and leave the Fermi level within 0.5 eV of the gap.", "Doping only moves the Fermi level in the static crystal's bands, which is crude at 10²¹ per cm³. Phonon drag and polarons are left out, and whether the crystal can be so doped or so heated isn't calculated.", "The remaining notes are on the crystal's structure and ground state.", "The ground state's two gaps alone don't show whether spin–orbit coupling has inverted the bands."], "caution": "Some of these results are doubtful; see the notes after them.", "structure": {"cell": {"a": 14.467, "b": 4.343, "c": 7.574, "beta": 99.51}, "sites": [["In", "2a", 0, 0, 0], ["In", "2a", 0.2426, 0, 0.774], ["In", "2a", 0.4942, 0, 0.5207], ["As", "2a", 0.4293, 0, 0.8245], ["Te", "2a", 0.1902, 0, 0.1027], ["Te", "2a", 0.6894, 0, 0.5347], ["Te", "2a", 0.9116, 0, 0.3126]], "relaxed_in": "r²SCAN+rVV10", "starting_structure": "a calculated one, made by putting other elements into a structure from the Materials Project or the Crystallography Open Database and relaxing it with the learned potential PET-OMat"}, "values": {"net_doping_per_cm3": [1e+18, 1e+19, 1e+20, 1e+21], "seebeck_coefficient_microvolt_per_K": {"300 K": [128, 260, 124, 24], "600 K": [-54, 124, 193, 47], "900 K": [-66, -9, 198, 67]}, "seebeck_coefficient_with_scattering_by_density_of_states_microvolt_per_K": {"300 K": [-210, 12, 43, 18], "600 K": [-106, -147, -39, 34], "900 K": [-81, -98, -131, 38]}, "seebeck_coefficient_by_axis_microvolt_per_K": {"best conducting": {"300 K": [227, 263, 124, 26], "600 K": [35, 215, 198, 51], "900 K": [17, 94, 222, 71]}, "second": {"300 K": [10, 261, 122, 9], "600 K": [-128, 4, 175, 22], "900 K": [-137, -113, 134, 42]}, "third": {"300 K": [-207, 188, 130, 13], "600 K": [-165, -159, 151, 31], "900 K": [-151, -158, 1, 67]}}, "conductivity_over_relaxation_time_1e18_per_ohm_m_s": {"300 K": [0.14, 0.67, 5.0, 28], "600 K": [0.94, 0.88, 4.2, 26], "900 K": [2.2, 2.0, 3.9, 24]}, "conductivity_over_relaxation_time_by_axis_1e18_per_ohm_m_s": {"best conducting": {"300 K": [0.29, 1.6, 12, 72], "600 K": [1.4, 1.8, 10, 68], "900 K": [3.2, 3.2, 9.3, 63]}, "second": {"300 K": [0.089, 0.31, 2.4, 10], "600 K": [0.81, 0.57, 1.9, 9.1], "900 K": [2.1, 1.7, 1.8, 8.2]}, "third": {"300 K": [0.053, 0.06, 0.39, 2.5], "600 K": [0.6, 0.32, 0.37, 2.2], "900 K": [1.4, 1.1, 0.53, 2.0]}}, "undoped_seebeck_coefficient_microvolt_per_K": {"300 K": -97, "600 K": -71, "900 K": -71}, "undoped_seebeck_coefficient_with_scattering_by_density_of_states_microvolt_per_K": {"300 K": -170, "600 K": -99, "900 K": -79}, "undoped_seebeck_coefficient_by_axis_microvolt_per_K": {"best conducting": {"300 K": -13, "600 K": 8, "900 K": 9}, "second": {"300 K": -161, "600 K": -136, "900 K": -139}, "third": {"300 K": -219, "600 K": -161, "900 K": -150}}, "undoped_conductivity_over_relaxation_time_1e18_per_ohm_m_s": {"300 K": 0.17, "600 K": 0.99, "900 K": 2.3}, "undoped_conductivity_over_relaxation_time_by_axis_1e18_per_ohm_m_s": {"best conducting": {"300 K": 0.27, "600 K": 1.4, "900 K": 3.2}, "second": {"300 K": 0.13, "600 K": 0.88, "900 K": 2.1}, "third": {"300 K": 0.11, "600 K": 0.66, "900 K": 1.4}}, "undoped_carriers_of_each_sign_per_cm3": {"300 K": 4.3e+17, "600 K": 3.5e+18, "900 K": 1e+19}, "fermi_level_below_the_valence_band_top_eV": {"300 K": [-0.06, 0.0, 0.09, 0.29], "600 K": [-0.13, -0.08, 0.05, 0.29], "900 K": [-0.19, -0.16, -0.01, 0.28]}, "conductivity_mass_in_electron_masses": {"300 K": [0.4, 0.43, 0.56, 1.0], "600 K": [0.6, 0.61, 0.68, 1.1], "900 K": [0.75, 0.75, 0.8, 1.2]}, "seebeck_mass_in_electron_masses": {"300 K": [0.74, 0.79, 1.0, 0.8], "600 K": [0.97, 0.97, 1.0, 0.79], "900 K": [0.98, 0.98, 0.99, 0.77]}, "highest_power_factor_over_relaxation_time_1e10_W_per_m_K2_s": {"300 K": 7.7, "600 K": 17, "900 K": 22}, "doping_at_that_power_factor_per_cm3": {"300 K": 1e+20, "600 K": 2e+20, "900 K": 3e+20}, "seebeck_coefficient_at_that_power_factor_microvolt_per_K": {"300 K": 124, "600 K": 154, "900 K": 153}, "gap_of_these_bands_eV": 0.08}, "ground_state": {"method": "r²SCAN+rVV10", "program": "dft", "energy_above_hull_meV_per_atom": 9, "magnetic_order": "none"}, "notes_on_the_results": {"notes": ["The undoped crystal's own electrons and holes change the coefficient by 10 μV/K or more up to 10¹⁸ per cm³ at 300 K, up to 10¹⁹ at 600 K and up to 10²⁰ at 900 K, and the second set's often at heavier doping and lower temperature too. Those values, of which some even have their sign reversed, hang on the gap, and on giving electrons and holes the same relaxation time. r²SCAN usually makes a gap too narrow. HSE06 gives these bands a gap of 0.37 eV.", "The bands have a gap of 0.08 eV, against a gap of 0.13 eV without spin–orbit coupling. A narrow gap or an overlap can change much with the method, and these results with it.", "Within 0.3 eV of their top, the valence bands have maxima at Γ (one valley).", "The values without an axis are for grains of all orientations side by side. In so low a symmetry the axes are the conductivity's principal ones, which are found anew at each doping and temperature. It can conduct under 5% as well along the third as it does at best, so the coefficient there is of little use, and a few carriers of the other sign can set it.", "The remaining notes are on the crystal's structure and ground state.", "In r²SCAN+rVV10, a gap as narrow as this crystal's is often half the real one, or less."]}, "run_times": {"this_property": ["r²SCAN single point, 2 runs (7 atoms): 5 s (48 k-points) and 30 s (160 k-points) on 4 vCPUs.", "r²SCAN single point with band energies, 3 runs (7 atoms, 96 k-points): from 11 s (bands at 5 k-points) to 34 s (bands at 141 k-points) on 4 vCPUs, summing to 72 s.", "r²SCAN+SOC single point with band energies, 4 runs (7 atoms, 80 k-points): from 25 s (bands at 50 k-points) to 68 s (bands at 113 k-points) on 16 vCPUs (AMD EPYC), summing to 2.9 min.", "BoltzTraP2, band interpolation and Boltzmann transport (7 atoms, 12 bands, 265 irreducible k-points): 13 s on 4 vCPUs (Intel Xeon).", "BoltzTraP2, band interpolation and search for valleys (7 atoms, 12 bands, 265 irreducible k-points): 8 s on 4 vCPUs (Intel Xeon).", "Together these used 55 vCPU-minutes."]}}